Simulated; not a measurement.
{"formula": "GaBO3", "space_group": "R-3c", "property": "the gap in a hybrid that is tuned to an exact condition in this crystal", "method": {"name": "an optimally tuned hybrid, starting from the crystal as relaxed in r²SCAN", "program": "Our DFT code; Quantum ESPRESSO 7.5 and the patched development version 8.0dev_s227 for the tuning; Wannier90 4.0.3", "run_in": "an optimally tuned hybrid with spin–orbit coupling", "in_general": "It is a PBE-based variant of Wing et al.'s hybrid (arXiv:2012.03278). Exact exchange has a share 1/ε∞ at long range. At short range it is tuned until removing an electron from a valence Wannier function costs its level's depth. Elements beyond Ni bring spin–orbit coupling. On 16 simple solids' measured cells, ours missed measured gaps by 0.13 eV on average, 0.4 at worst, allowing for omitted zero-point motion. Quantum ESPRESSO gives the energies, Wannier90 the function, pydefect the images' term and our DFT code the bands. Our own scripts find the share and the function's level and spread, and take spin–orbit coupling and off-mesh edges from a simpler hybrid.", "caveats": ["With r²SCAN's permittivity in place of a hybrid's, this version's gaps lay 0.1 eV under the published method's on average in 16 solids, and 0.3 eV under at most."]}, "notes": ["The crystal as relaxed in r²SCAN was calculated, with no atom moved, in a hybrid based on PBE whose share of exact exchange changes smoothly with the distance between electrons, from one value to another, and is half-way at 1.3 Å. That distance, set by a range parameter of 0.2 per bohr, is held fixed. Quantum ESPRESSO and Wannier90 tuned the share, and our DFT code gave the bands.", "The share at short range was tuned on a Wannier function of the topmost isolated valence bands (9 per formula unit), the one whose mean level was highest in a first trial. Its centre is at O, and its spread is 0.88 Å².", "This is the gap of a rigid lattice. Zero-point motion narrows MgO's by 0.5 eV and LiF's by 1.2 (Miglio et al., arXiv:2011.12765; Engel et al., arXiv:2205.04265)."], "structure": {"cell": {"a": 4.572, "c": 14.198}, "sites": [["Ga", "6b", 0, 0, 0], ["B", "6a", 0, 0, 0.25], ["O", "18e", 0.301, 0, 0.25]], "relaxed_in": "r²SCAN", "starting_structure": "a measured one from the Crystallography Open Database"}, "values": {"band_gap_by_the_optimally_tuned_hybrid_in_eV": 7.52, "excess_of_the_least_direct_gap_over_the_band_gap_by_the_optimally_tuned_hybrid_in_eV": 0, "tuned_share_of_exact_exchange_at_short_range_in_%": 30.2, "spread_of_the_Wannier_function_that_it's_tuned_on_in_Å²": 0.88}, "notes_on_the_results": {"notes": ["At long range the share is 28.9%, the inverse of the electronic permittivity, which by perturbation theory in r²SCAN is 3.46, the mean of the principal values 3.23, 3.57 and 3.57.", "In exact theory, taking an electron out of the highest filled level costs just that level's depth. A solid's bands are too spread out to show whether a hybrid obeys this, so it is asked of the function. In a cell of 60 atoms, with 0.75 eV added for the hole's periodic images, taking the electron out cost 0.10 eV more than the depth at a share of 28%, and 0.08 eV less than the depth at a share of 32%. A straight line through those gives the tuned share, 30.2%. An error of a tenth in the images' term would move that by 1.6 points.", "Band gap in the tuned hybrid, with spin–orbit coupling: 7.52 eV, direct, at Γ. Without the coupling the band gap is 7.53 eV."]}, "run_times": {"this_calculation": ["Our DFT code, r²SCAN DFPT permittivity and Born charges with their ground state (10 atoms, 100 k-points, further k-points of its own for the field's response): 16 s on 4 vCPUs (AMD EPYC).", "pydefect, image-charge correction: 2 s on 4 vCPUs (Intel Xeon).", "Our DFT code, PBE-based global hybrid single point with band energies (10 atoms, 4×4×4 k-mesh, bands at 1 k-point): 10 s on 16 vCPUs (Intel Xeon).", "Our DFT code, range-separated hybrid single point (10 atoms, 4×4×4 k-mesh): 7 s on 16 vCPUs (Intel Xeon).", "Our DFT code, r²SCAN+SOC single point with band energies (10 atoms, 108 k-points, with a search for the band edges over many further k-points): 6 s on 4 vCPUs (AMD EPYC 9R45).", "Our DFT code, PBE-based global hybrid+SOC single point (10 atoms, 4×4×4 k-mesh): 38 s on 16 vCPUs (Intel Xeon)."]}}